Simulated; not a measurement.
{"formula": "Bi4(P2S6)3", "space_group": "P2_1/c", "property": "orbital make-up of the electronic states", "method": {"name": "r²SCAN+rVV10, with Löwdin's projections of the states", "program": "our DFT code", "known_error": "In our tests on 61 crystals, our DFT code and VASP agreed within 0.05 eV on a centre and 1 point on a share nine times in ten, but another choice of orbitals often changes a share by 10 to 60% of itself, and typically moves a centre by 0.1 eV, or by 0.3 for an early metal's d and 0.7 for a metal's p."}, "notes": ["Our DFT code projects the states on free atoms' orbitals, made orthogonal by Löwdin's method, and our own script averages over energy, so counts and shares are approximate.", "A shell's centre is the mean energy of the middle 80% of its filled states, over all its element's atoms, and its marks are the means around their 10% and 90% points. Its count includes its share of the bonds, so a formally empty shell has one too.", "Energies are from the valence-band top, and states are counted down to −17 eV. A shell may have gaps between its marks, so its centre is a mean and needn't be a level. Weight in a distant band can pull a mark far out, and the centre too.", "The shares of the highest filled and the lowest empty state are means over any states that are degenerate with them. Those within 0.3 eV can differ, since a flatter band nearby can outweigh that state.", "The rest of the states lies in shells that aren't named, such as most elements' outer s, or in no orbital, as between the atoms.", "These states are calculated without spin–orbit coupling, which would split Bi 6p.", "The remaining notes are on the crystal's structure and ground state.", "Without spin–orbit coupling, the gap in r²SCAN+rVV10 of a compound of Pb, Bi or Po can be far wider than the real one, as it is in PbTe and Bi₂Te₃.", "With spin–orbit coupling a gap in r²SCAN+rVV10 is usually too narrow, so it needn't be nearer the real one than the gap without."], "caution": "The crystal's structure or ground state is in some doubt; see the notes after the results.", "structure": {"cell": {"a": 9.164, "b": 7.197, "c": 21.93, "beta": 112.74}, "sites": [["Bi", "4e", 0.0757, 0.0786, 0.3349], ["Bi", "4e", 0.3899, 0.1952, 0.6488], ["P", "4e", 0.0735, 0.0554, 0.1436], ["P", "4e", 0.2496, 0.671, 0.6866], ["P", "4e", 0.4229, 0.5639, 0.9521], ["S", "4e", 0.1205, 0.1465, 0.0655], ["S", "4e", 0.1422, 0.0585, 0.8792], ["S", "4e", 0.1456, 0.2506, 0.7172], ["S", "4e", 0.1667, 0.6331, 0.1136], ["S", "4e", 0.2055, 0.5869, 0.9554], ["S", "4e", 0.225, 0.7388, 0.2694], ["S", "4e", 0.424, 0.1171, 0.3813], ["S", "4e", 0.4644, 0.5605, 0.7017], ["S", "4e", 0.4739, 0.1889, 0.0514]], "relaxed_in": "r²SCAN+rVV10", "starting_structure": "a guess, made by putting other elements into another crystal's structure, and relaxing or resizing it with learned potentials"}, "values": {"filled_shells": {"Bi 6s": {"electrons_per_atom": 2.0, "centre_eV": -9.9, "lower_mark_eV": -12.8, "upper_mark_eV": -3.4}, "Bi 6p": {"electrons_per_atom": 2.1, "centre_eV": null, "lower_mark_eV": null, "upper_mark_eV": -1.7}, "P 3p": {"electrons_per_atom": 2.9, "centre_eV": null, "lower_mark_eV": null, "upper_mark_eV": -2.7}, "S 3p": {"electrons_per_atom": 4.5, "centre_eV": -2.33, "lower_mark_eV": -6.2, "upper_mark_eV": -0.5}}, "shares_within_0.3_eV_of_the_valence_band_top_percent": {"S 3p": 91, "P 3p": 3, "Bi 6s": 2, "Bi 6p": 1, "the rest": 4}, "shares_within_0.3_eV_of_the_conduction_band_bottom_percent": {"Bi 6p": 53, "S 3p": 22, "P 3p": 11, "the rest": 14}, "shares_of_the_highest_filled_state_percent": {"S 3p": 91, "P 3p": 3, "Bi 6s": 1, "the rest": 4}, "shares_of_the_lowest_empty_state_percent": {"Bi 6p": 55, "S 3p": 18, "P 3p": 13, "the rest": 15}}, "ground_state": {"method": "r²SCAN+rVV10", "program": "our DFT code", "energy_above_hull_meV_per_atom": 0, "magnetic_order": "none"}, "notes_on_the_results": {"notes": ["Part of Bi 6p lies far down, among the s bands, which pull its lower mark down to −11.1 eV, and can pull its centre too, which comes out at −3.95 eV, so neither is given as a value.", "Part of P 3p lies far down, among the s bands, which pull its lower mark down to −13.2 eV, and can pull its centre too, which comes out at −7.13 eV, so neither is given as a value.", "The remaining notes are on the crystal's structure and ground state.", "The ground state's band edges weren't searched for again with spin–orbit coupling, so its gap with that may be too wide."]}, "run_times": {"this_property": ["Our DFT code, r²SCAN+rVV10 single point with density of states (56 atoms, 36 k-points, 144-point k-mesh for the density of states): 4.5 min on 16 vCPUs (AMD EPYC)."]}}